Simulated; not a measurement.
{"formula": "Mg3CdSe4", "space_group": "P-43m", "property": "band gap's change with temperature", "method": {"name": "the non-adiabatic theory of Allen, Heine and Cardona, with r²SCAN's electrons and harmonic phonons from displaced atoms in a supercell, and a learned potential's thermal expansion", "program": "VASP 6.6.1, with our DFT code for the Born charges, the electronic permittivity and the expansion's effect on the gap; UPET 0.3.1 for the learned potentials; phonopy 4.13.0 to test the phonons; and our own scripts for the force constants, the longest polar waves, Fröhlich's estimate and the expansion", "known_error": "In our tests on tetrahedral group IV, III–V and II–VI semiconductors, 12 slopes near 300 K were typically 12% off measurement, mostly too gentle, and 15 zero-point shifts 40% off (most against the values in Miglio et al., arXiv:2011.12765), mostly too large in size, but other crystals may err far more: in LiH the method missed nearly all of the gap's measured fall from 0 to 300 K."}, "notes": ["Each shift, and each change of the cell, is from the static crystal, whose atoms are at rest. A band edge's shift is positive upward in energy. The edges' wave vectors are the ground state's, and a real or warm crystal may order its valleys otherwise. Excitons, spin–orbit coupling and the phonons' anharmonicity are left out.", "The thermal expansion is by the quasi-harmonic approximation to first order, in the learned potential PET-OMAD, on a structure that the potential relaxed and DFT didn't. Its strains are put on the cell that is given, and DFT gives their effect on the gap.", "Such potentials' expansions are typically 10 to 20% off measurement, and sometimes far more.", "The phonons were calculated in one supercell, of 64 atoms and with one wave vector for its electrons, and interpolated to a mesh of 18×18×18, with a correction for longer polar waves.", "A broadening of the levels by 20 meV leaves the polar phonons' part of the slope unsure by about 20%, and usually too steep.", "The interpolation has the atoms' dipoles but not their quadrupoles, which overstates the piezoelectric coupling to sound, and can steepen the gap's fall by a few hundredths of a meV/K.", "The vibrations are calculated without rVV10, in the cell that was relaxed with it.", "Fröhlich's binding, αħω, is what the field of the polar phonons alone would give a carrier at its band edge, and is only for comparison. Its mass is the square of the mean of √m over directions and over the edge's bands, a polar phonon's energy from the edge.", "The gap at 300 K is the ground state's gap plus the shift, so it has that gap's error.", "The remaining notes are on the crystal's structure and ground state.", "The gap in r²SCAN+rVV10 is typically 20 to 30% too narrow, by our tests."], "values": {"slope_at_300_K_meV_per_K": -0.76, "zero_point_shift_meV": -144, "shift_at_300_K_meV": -303, "change_from_0_to_300_K_meV": -159, "band_gap_at_300_K_in_r²SCAN+rVV10_eV": 2.3, "by_vibrations_at_a_fixed_lattice": {"slope_at_300_K_meV_per_K": -0.71, "zero_point_shift_meV": -125, "shift_at_300_K_meV": -280}, "by_thermal_expansion": {"slope_at_300_K_meV_per_K": -0.05, "zero_point_shift_meV": -19, "shift_at_300_K_meV": -24}, "valence_edge_at_a_fixed_lattice": {"at": "Γ", "slope_at_300_K_meV_per_K": 0.42, "zero_point_shift_meV": 83, "shift_at_300_K_meV": 174}, "conduction_edge_at_a_fixed_lattice": {"at": "Γ", "slope_at_300_K_meV_per_K": -0.28, "zero_point_shift_meV": -42, "shift_at_300_K_meV": -106}, "frohlich_coupling": {"hole": 1.7, "electron": 0.68}, "frohlich_binding_meV": {"hole": 60, "electron": 24}, "frohlich_mass_m_e": {"hole": 1.3, "electron": 0.2}, "mean_electronic_permittivity": 4.7, "mean_static_permittivity": 7.3, "mean_polar_phonon_meV": 35, "mean_phonon_meV": 22, "rms_displacement_along_one_axis_pm": {"Mg": {"0 K": 6.1, "300 K": 12.3}, "Se": {"0 K": 4.6, "300 K": 11.4}, "Cd": {"0 K": 4.6, "300 K": 13.1}}, "volume_change_in_a_learned_potential_percent": {"0 K": 0.5, "300 K": 0.63}}, "structure": {"cell": {"a": 5.97}, "sites": [["Mg", "3c", 0, 0.5, 0.5], ["Cd", "1a", 0, 0, 0], ["Se", "4e", 0.2556, 0.2556, 0.2556]], "relaxed_in": "r²SCAN+rVV10", "starting_structure": "a calculated one, made by putting other elements into a structure from the Materials Project or the Crystallography Open Database and relaxing it with the learned potential PET-OMat"}, "ground_state": {"method": "r²SCAN+rVV10", "program": "our DFT code", "energy_above_hull_meV_per_atom": 19, "band_gap_eV": 2.6, "magnetic_order": "none"}, "notes_on_the_results": {"notes": ["A second learned potential, PET-MAD, gives its own expansion, likewise of a structure that it relaxed, which moves the gap by −16 meV at 0 K and −22 meV at 300 K, with a slope of −0.049 meV/K.", "Halving that mesh moves the shifts at 0 and 300 K by 10 and 1 meV, and the slope by 0.05 meV/K.", "In VASP's runs for the vibrations, the gap between the wave vectors of the ground state's edges is 2.64 eV before any shift."]}, "run_times": {"this_property": ["Our DFT code, r²SCAN single point (8 atoms, 5×5×5 k-mesh): 7 s on 4 vCPUs (AMD EPYC).", "Our DFT code, r²SCAN DFPT permittivity and Born charges with their ground state (8 atoms, 5×5×5 k-mesh, further k-points of its own for the field's response): 26 s on 4 vCPUs (Intel Xeon 6975P-C).", "The learned potential PET-OMAD, relaxation, and quasi-harmonic phonons in supercells (8-atom unit cell): 43 s on 4 vCPUs (Intel Xeon).", "Our DFT code, r²SCAN+rVV10 single point, 7 runs (8 atoms, 256 k-points): 7 to 8 s each on 4 vCPUs (AMD EPYC), summing to 51 s.", "Our DFT code, r²SCAN+rVV10 single point with band energies, 7 runs (8 atoms, 54 k-points, bands at 26 k-points): 7 to 8 s each on 4 vCPUs (AMD EPYC), summing to 51 s.", "The learned potential PET-MAD, relaxation, and quasi-harmonic phonons in supercells (8-atom unit cell): 59 s on 4 vCPUs (Intel Xeon)."]}}